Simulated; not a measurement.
{"formula": "LuVO4", "space_group": "I4_1/amd", "property": "point defect", "of": {"defect": "interstitial H"}, "method": {"name": "HSE06 supercell at one k-point, with the atoms held where r²SCAN left them after a search in PBEsol, and corrected for its size", "program": "VASP 6.6.1, with our DFT code for the band gap and the permittivities, and pydefect 0.10.1 for the correction", "known_error": "This sort of defect wasn't checked systematically, but donors' levels deeper than 0.1 eV were 0.3 eV from measured ones on average, and anion vacancies' 0.5 eV."}, "notes": ["Charges from +1 to −1 were calculated, in a supercell of 72 atoms whose images lie 9.9 Å apart. There, at one mean-value k-point, away from Γ, VASP relaxed ten defect structures with PBEsol, and then, with r²SCAN, the best at each charge that the defect held. A relaxation stops, often at its first step in the second functional, once it is predicted to gain under 4 meV more in the first or 8 meV in the second, and that gain is counted. One that runs out of steps may have up to 50 meV left. The size correction (after Kumagai and Oba) uses a static permittivity of 9.4 to 16.0 by axis.", "Only its likeliest places were calculated, so a lower one may have been missed. Only the nearest neighbours are listed, so longer bonds may be left out.", "In such a compound of V, HSE06's gap may be too wide as well as too narrow, and the levels' depths err with it.", "The remaining notes are on the crystal's structure and ground state.", "In our tests on thirteen oxides of pentavalent V, the gap in r²SCAN was from 13% narrower than the measured one to 30% wider, and more often wider."], "values": {"host_band_gap_eV": 4.48, "stable_charges": [1, 0], "transition_levels": [{"charges": "+1/0", "above_valence_band_eV": 3.19, "below_conduction_band_eV": 1.29}]}, "structure": {"origin_choice": 2, "cell": {"a": 7.016, "c": 6.215}, "sites": [["Lu", "4a", 0, 0.75, 0.125], ["V", "4b", 0, 0.25, 0.375], ["O", "16h", 0, 0.0631, 0.1996]], "relaxed_in": "r²SCAN", "starting_structure": "a measured one from the Crystallography Open Database"}, "ground_state": {"method": "r²SCAN", "program": "our DFT code", "energy_above_hull_meV_per_atom": 0, "magnetic_order": "none"}, "notes_on_the_results": {"notes": ["VASP then ran HSE06 on two of the defect's structures and on the perfect cell, with the atoms held. Those are the states that were stable in r²SCAN or might become so, and the hybrid hasn't tested any other charge. The valence-band top is the perfect cell's highest level, moved by r²SCAN's step from its k-point to the true top, and the gap of 4.5 eV is HSE06's by our DFT code.", "As the Fermi level rises through the gap, the defect's charge goes from +1 to 0. (+1/0) lies 3.19 eV above the valence-band top and 1.29 eV below the conduction-band bottom. No negative state was found to be stable in the gap.", "Counting from the valence-band top, the study from r²SCAN's energies, in the same gap, has (+1/0) at 3.53 eV.", "At a charge of +1, it has 1 O at 1.01 Å. At a charge of 0, with one unpaired electron and 90% of the atoms' spin on one V, it has 1 O at 0.99 Å."]}, "run_times": {"this_property": ["Our DFT code, r²SCAN single point (12 atoms, 4×4×4 k-mesh): 7 s on 4 vCPUs (AMD EPYC).", "Our DFT code, HSE06 single point (12 atoms, 32 k-points): 12 s on 16 vCPUs (AMD EPYC).", "Our DFT code, r²SCAN single point with band energies (12 atoms, 5×5×5 k-mesh, bands at 4 k-points): 6 s on 4 vCPUs (AMD EPYC).", "Our DFT code, r²SCAN DFPT Γ-point phonons, permittivity and Born charges with their ground state (12 atoms, 4×4×4 k-mesh, further k-points of its own for the field's response): 11 s on 16 vCPUs (AMD EPYC).", "pydefect, finite-size charge corrections, 11 runs: 2 s each on 4 vCPUs, summing to 22 s.", "Its runs, timed or not, include those on the perfect crystal, and the semilocal search for the defect's structures."]}}